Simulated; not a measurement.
{"property": "adsorption energy", "adsorbate": "BI3", "adsorbate_name": "boron triiodide", "adsorbate_formula": "BI3", "surface": "α-cristobalite SiO₂(101) with 4.9 single silanols per nm²", "series": ["Adsorption of compounds of B on α-cristobalite SiO₂(101) with 4.9 single silanols per nm², changing the ligands", "Adsorption of the compounds MI3 on α-cristobalite SiO₂(101) with 4.9 single silanols per nm², changing the central atom M", "Adsorption of BI3 on the metals, nitrides and oxides that meet in selective deposition, changing the surface"], "definition": "The energy of the slab with one adsorbate, less those of the relaxed clean slab and the free adsorbate, so that a negative one means binding. It has no zero-point, thermal or spin–orbit term.", "method": "Plane-wave PAW DFT, with a dipole correction and Gaussian smearing of 0.01 eV, extrapolated to none. r²SCAN+rVV10 relaxed the slabs at a cutoff of 570 eV with the Γ point. rev-vdW-DF2, RPBE-D3, HSE06-D3 and ωB97M-V are self-consistent single points on those structures, at 510 eV (570 for ωB97M-V). D3 is the dftd3 library's, with zero damping for RPBE and Becke–Johnson damping for HSE06. The free adsorbate is in a box, at Γ. The DFT code's cutoffs are the middle of a smooth edge, and its single points have its search for lower electronic states. The slab's runs have no spin, and that with the adsorbate was tested for a magnetic state.", "slab": "The slab was cut from the bulk crystal, with two sheets of tetrahedra. Its lowest layers are held at the bulk's places, and their cut bonds are capped with H. Its top was annealed with the learned potential PET-MAD-S 1.6, and r²SCAN+rVV10 then chose among several forms. Its cell has 64 O, 32 Si and 16 H, and one adsorbate on one side, which is 0.61 per nm².", "search": "The learned potential PET-MAD with D3 and another learned potential proposed poses from 208 starts and 48 further moves. DFT took a few steps in 10 trials, and went on to relax 4. The search was for the whole molecule, and didn't look for its reactions, whose products may lie much lower. Starts were put in contact, so a barrier may lie between the gas and a structure here.", "known_errors": "Against 14 measured energies of small molecules on hydroxylated silica, r²SCAN+rVV10 failed our check. It missed them by 0.51 eV on average (95% of their mean), mostly binding too strongly, and changes between like cases by 0.30 eV (326%). The other methods' errors in the energies were 83% in rev-vdW-DF2, 78% in RPBE-D3, 101% in HSE06-D3 and 93% in ωB97M-V. All but one of those cases set a powder against the best site of a small patch of glass, which has deep hollows and strained Si. They leave out additions across a Si–O bond, by a rule made after the first results. On quartz, the one crystal, r²SCAN+rVV10's error was 5%. None of those adsorbates had B or I. In 76 adsorptions of molecules on silicon and, less often, its oxide and nitride, mostly weak ones, the mean differences from our values corrected to CCSD(T) were 8% (0.05 eV) for r²SCAN+rVV10, 10% for rev-vdW-DF2, 12% for ωB97M-V, 15% for RPBE-D3 and 17% for HSE06-D3. In 70 random cases, two searches that were at least as thorough as this one differed by over 0.05 eV in five (by up to 1.2 eV, or about 50%), and in a sixth only one of them found a minimum with the molecule whole. So a lower structure is missed in a few per cent or more. In 25 cases, 1.3 to 2 times the area moved the energy by 0.02 eV on average (1%), and 0.19 at most. In 27 cases on nine crystalline faces, a slab half as thick again moved it by 0.01 eV on average (1%) and 0.08 at most, but on rutile TiO₂(110) the thickness moved it by up to 0.3 eV (12%).", "adsorption_energy_eV": {"r²SCAN+rVV10": -0.99, "rev-vdW-DF2": -0.86, "RPBE-D3": -0.68, "HSE06-D3": -1.22, "ωB97M-V": -1.09}, "agreement": "The 5 functionals agree on the sign. They span 0.54 eV, or 55% of r²SCAN+rVV10's value.", "log10_of_the_desorption_rate_per_s": {"about": "Only an estimate, which takes the binding energy for the barrier. Its prefactor of 1e16 per second is assumed, and could be off by two or three powers of ten. Each 0.1 eV of error in the energy is about another, and r²SCAN+rVV10 mostly binds too strongly, so the true rate is probably higher, and may lie outside the range. A reaction may come first.", "150 °C": {"r²SCAN+rVV10": 4, "range_over_the_functionals": [1, 8]}, "300 °C": {"r²SCAN+rVV10": 7, "range_over_the_functionals": [5, 10]}}, "in_r²SCAN+rVV10": {"geometry": {"about": "A bond here is a distance within 0.4 Å of the sum of two covalent radii, or 0.3 Å with H.", "binding": "Its B is bonded to 1 O of the surface. It accepts 3 hydrogen bonds.", "bonds_to_the_surface": {"adsorbate B (which had bonds to 3 I) to surface O (which had bonds to 1 H and 1 Si)": {"ang": [1.52], "bond_index_ICOBI": [0.73]}}, "hydrogen_bonds_ang": [{"surface O–H···I": 2.71}, {"surface O–H···I": 2.87}, {"surface O–H···I": 2.88}], "height_of_its_lowest_B_over_the_outermost_O_ang": 1.34, "its_most_changed_bonds_free_and_adsorbed_ang": {"B–I": [[2.119, 2.268], [2.119, 2.239], [2.119, 2.217]]}, "angles_free_and_adsorbed_deg": {"at its bonded B": [[120.0, 120.0, 120.0], [110.9, 112.0, 112.5]]}, "largest_move_in_the_slab_but_for_H_ang": {"O": 0.5}, "shortest_distance_to_its_periodic_images_ang": 9.37}, "parts_of_the_energy_eV": {"straining_the_slab": 0.71, "straining_the_adsorbate": 1.0, "joining_the_two_in_those_shapes": -2.7}, "rVV10's_term_within_the_whole_eV": -0.37, "bader_charges_e": {"net_on_the_adsorbate's_atoms": 0.1, "at_its_closest_bonds_before_and_after": {"adsorbate B (which had bonds to 3 I)": [0.59, 1.04], "surface O (which had bonds to 1 H and 1 Si)": [-1.45, -1.56]}}, "dipole_of_the_free_adsorbate_debye": 0.01, "shift_of_the_vacuum_level_on_adsorption_eV": 0.35, "vibrations": {"about": "Harmonic and unscaled. The slab is fixed but for atoms bonded to the adsorbate (unless 6.5 or more times as heavy as their partner), so some modes are partly the slab's. The zero-point change is with all of it fixed. The adsorbed list has only modes with over 12% of their kinetic energy on the adsorbate. Modes against the surface are rough, and those under 100 cm⁻¹ aren't listed.", "free_per_cm": [706, 706, 319, 193, 103, 103], "adsorbed_per_cm": [846, 610, 562, 529, 156, 118, 104], "change_of_zero_point_energy_on_adsorption_eV": 0.02}, "other_relaxed_structures": [{"binding": "Its B is bonded to 1 O of the surface. It accepts 2 hydrogen bonds.", "closest_bonds": ["adsorbate B (which had bonds to 3 I) to surface O (which had bonds to 1 H and 1 Si), 1.54 Å"], "energy_from_the_same_zero_eV": -0.89}, {"binding": "No atom of it is within bonding distance of the surface. It accepts 1 hydrogen bond.", "energy_from_the_same_zero_eV": -0.55}], "structure": {"about": "In Å, from the slab's nearest atom, with z along the outward normal.", "cell_ang": [[12.857, 0.0, 0.0], [-2.052, 12.692, 0.0], [0.0, 0.0, 29.0]], "adsorbate": ["B 0.01 0.26 1.50", "I -0.62 2.36 1.84", "I -1.46 -1.23 2.37", "I 2.09 -0.14 2.24"], "nearest_atoms_of_the_slab": ["O 0.00 0.00 0.00", "H 0.06 -0.98 -0.20", "H -3.25 -0.36 0.52", "H 3.27 -2.38 0.89", "H -0.32 -3.03 0.43", "Si 0.18 1.01 -1.39", "H -3.33 2.98 0.60", "O 1.44 1.96 -1.23", "O 0.11 -2.75 -0.39", "O -1.17 1.81 -1.64", "O -3.56 0.14 -0.24", "O 3.66 -2.88 0.17", "O -3.93 3.62 0.22"]}}, "orbital_levels_from_the_vacuum_eV": {"about": "A thin slab's edges differ from a thick crystal's, and may be those of either face. An empty level within 1.2 eV of the vacuum is left out.", "r²SCAN+rVV10": {"clean_slab_over_the_whole_zone": {"highest_filled": -8.31, "lowest_empty": -1.59}, "free_adsorbate": {"highest_filled": -6.55, "lowest_empty": -3.11}, "with_the_adsorbate_on_the_mesh": {"highest_filled": -6.67, "lowest_empty": -2.16, "shares_of_those_on_the_adsorbate": [0.92, 0.87]}}, "HSE06": {"clean_slab_over_the_whole_zone": {"highest_filled": -9.17, "lowest_empty": -1.4}, "free_adsorbate": {"highest_filled": -7.03, "lowest_empty": -2.92}, "with_the_adsorbate_on_the_mesh": {"highest_filled": -7.1, "lowest_empty": -1.89, "shares_of_those_on_the_adsorbate": [0.92, 0.81]}}}, "runs_below": "They are those on the slab with its adsorbate, and any that ran out of memory. The references' had like inputs, and are left out with their warnings. The first steps were stopped after six on purpose, which the DFT code can call a failure.", "run_times": ["relaxations with a learned potential, and not DFT (116 atoms): 24 s on one shared H100.", "search for poses with the learned potential PET-MAD-S 1.6.0 and D3 (116 atoms): 1,905 s on 16 vCPUs (AMD EPYC).", "r²SCAN+rVV10 first steps from several poses in the DFT code, 3 runs (116 atoms): 210 to 392 s each on 8 vCPUs (AMD EPYC).", "r²SCAN+rVV10 relaxation, 2 runs (116 atoms): 47 to 155 s each on 8 vCPUs (AMD EPYC).", "r²SCAN+rVV10 forces at displaced structures, for vibrations, in the DFT code (116 atoms): 1,157 s on 8 vCPUs (AMD EPYC).", "r²SCAN+rVV10 single point, 3 runs (116 atoms): 103 to 313 s each on 8 vCPUs (AMD EPYC).", "rev-vdW-DF2 and RPBE single points (116 atoms): 64 s on 8 vCPUs (AMD EPYC).", "HSE06 single point (116 atoms): 14 s on one H200.", "ωB97M-V single point (116 atoms): 18 s on one H200."]}